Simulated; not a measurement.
{"formula": "Ba2TiIrO6", "space_group": "Fm-3m", "property": "electric field gradients and quadrupole couplings", "method": {"name": "r²SCAN", "program": "dft", "known_error": "In our tests on 74 crystals, none a known magnet or with a U, 83 quadrupole couplings lay typically 10% from the measured ones, but small ones can be far off, and in four salts with nearly degenerate d orbitals Fe's Mössbauer splittings were mostly 1.6 to 3 times too large."}, "notes": ["The gradients are for atoms at rest. Vzz is the tensor's principal value of largest size. A coupling is the size of eQVzz/h, for the isotope's tabulated quadrupole moment Q (Stone, IAEA, INDC(NDS)-0833, 2021).", "Spin–orbit coupling is left out, which can move the gradients at and beside Ir. In our tests it moved some heavy elements' by next to nothing, and Bi's in Bi₂Se₃ by over half.", "The gradients are those of the magnetic state, whose order, uneven filling of the orbitals or slight distortion can give a site a gradient or an asymmetry that the structure's symmetry forbids. Where it makes a site's atoms differ, the largest is given. An NQR line leaves out the hyperfine field of that order, which would split it.", "The remaining notes are on the crystal's structure and ground state.", "Without a U, r²SCAN can turn an insulating oxide or halide with moments into a metal.", "The magnetic orders were compared without spin–orbit coupling, which is strong on Ir, and can change which is lowest.", "r²SCAN can give a metal moments that are too large, or that the real one lacks, and can choose the wrong order."], "caution": "The crystal's structure or ground state is in some doubt; see the notes after the results.", "structure": {"cell": {"a": 8.003}, "sites": [["Ba", "8c", 0.25, 0.25, 0.25], ["Ti", "4a", 0, 0, 0], ["Ir", "4b", 0.5, 0.5, 0.5], ["O", "24e", 0.2475, 0, 0]], "relaxed_in": "r²SCAN", "starting_structure": "a calculated one from the Alexandria database"}, "values": {"sites": {"Ba": {"Vzz_1e21_V_per_m2": 0.0}, "Ti": {"Vzz_1e21_V_per_m2": 0.0}, "Ir": {"Vzz_1e21_V_per_m2": 0.0}, "O": {"Vzz_1e21_V_per_m2": 9.32, "asymmetry": 0.0, "Vzz_axis": "along ⟨100⟩ (along its bonds to Ir and Ti)", "isotope": "17O", "quadrupole_coupling_size_MHz": 5.77, "highest_NQR_line_MHz": 1.73}}}, "ground_state": {"method": "r²SCAN", "program": "dft", "energy_above_hull_meV_per_atom": 10, "magnetic_order": "ferromagnetic"}, "notes_on_the_results": {"notes": ["Among the atoms of O, Vzz lies along 3 different directions.", "By Löwdin's projections, O's p orbital along the axis of Vzz holds 1.51 electrons, and the two across it 1.71 each on average. These counts move charge from anions to cations, so they compare only between sites with like neighbours, and to about 0.03 electron. In our tests such counts followed large changes of a gradient, but not always those of about 10%.", "The remaining notes are on the crystal's structure and ground state.", "The Ir ions lie on a symmetry axis and, by a rough count from the net moment, may have their d level partly filled. Uniform strains that split it led to no clearly lower state, but no run started from a Jahn–Teller distortion that alternates from ion to ion. So r²SCAN could have missed a gap that needs such a distortion, or an order of the orbitals or charges.", "Spin–orbit coupling takes the ground state's largest spin moment from 0.44 to 0.13 μB."]}, "run_times": {"this_property": ["r²SCAN single point with electric field gradients (10 atoms, 15×15×15 k-mesh, spin-polarised): 24 s on 16 vCPUs (AMD EPYC).", "r²SCAN single point with electric field gradients (10 atoms, 11×11×11 k-mesh, spin-polarised): 25 s on 4 vCPUs (AMD EPYC).", "r²SCAN single point (10 atoms, 1,024 k-points, spin-polarised): 29 s on 4 vCPUs (AMD EPYC).", "Together these used 10 vCPU-minutes."]}}